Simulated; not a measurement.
{"formula": "SrCoTeO6", "space_group": "C2", "property": "magnetic ground state among collinear orders", "method": {"name": "r²SCAN+U (U = 2.3 eV on Co)", "program": "dft", "known_error": "On oxides and halides with a U in our tests, it told rightly whether a magnet has a net moment or is an antiferromagnet in 158 of 184, missed measured ordered moments by 0.3 μB on average, and gave an order to 10 of 11 that really have none. Its competing phases and elements may have used one too. Put on one zero, their energies agreed within 0.13 meV per atom in nine of ten, but about one magnetic run in fifty ended in another state."}, "notes": ["The moments are spins alone, and a site's is that within a sphere whose radius is about 0.4 of its atom's shortest bond.", "A label such as O3 counts that element's sites, in the structure's order.", "The values with spin–orbit coupling rest on a further run, with no atom moved and the spins started along c. All the others leave it out.", "The crystal's structure is within 0.1 Å of space group P312.", "In our tests on oxides, the gap in r²SCAN with a U missed measured ones by 0.5 eV on average, and was about as often too wide as too narrow.", "With a U, an order of the d orbitals can distort a crystal far more than it really does."], "caution": "Some of these results are doubtful; see the notes after them.", "structure": {"cell": {"a": 5.056, "b": 8.673, "c": 5.443, "beta": 90.57}, "sites": [["Sr", "2a", 0, 0, 0], ["Co", "2b", 0, 0.6701, 0.5], ["Te", "2b", 0, 0.3322, 0.5], ["O", "4c", 0.1192, 0.5028, 0.6969], ["O", "4c", 0.1841, 0.8059, 0.697], ["O", "4c", 0.1941, 0.1877, 0.6987]], "relaxed_in": "r²SCAN+U (U = 2.3 eV on Co)", "starting_structure": "a calculated one from the Alexandria database"}, "values": {"magnetic_order": "antiferromagnetic", "kind_of_order_is_decided_in_this_method": false, "net_moment_μB_per_formula_unit": 0.0, "site_moments_μB": {"Co": [0.94, -0.94], "O3": [0.04, -0.04], "O2": [0.03, -0.03]}, "with_spin_orbit": {"sizes_of_spin_moments_μB": {"Co": 0.94}}, "without_it_on_the_same_k_points": {"sizes_of_spin_moments_μB": {"Co": 0.94}}, "list_of_orders": [{"order": "the ground state's order (spins opposed in all of the Co–Co pairs at 5.02 Å, none at 5.06 Å and all at 5.44 Å)", "energy_meV_per_magnetic_atom": -0.4}, {"order": "spins opposed in all of the Co–Co pairs at 5.02 Å, none at 5.06 Å and none at 5.44 Å", "energy_meV_per_magnetic_atom": -0.2}, {"order": "spins opposed in none of the Co–Co pairs at 5.02 Å, none at 5.06 Å and all at 5.44 Å", "energy_meV_per_magnetic_atom": -0.1}, {"order": "parallel spins", "energy_meV_per_magnetic_atom": 0}]}, "ground_state": {"method": "r²SCAN+U", "program": "dft", "energy_above_hull_meV_per_atom": 2}, "notes_on_the_results": {"notes": ["By their coarse meshes of k-points, the list's energies can be several meV off.", "The lowest orders that were compared lie within 1 meV per magnetic atom of each other, so in this method the crystal would order only below about 10 K, if at all, unless other pairs of spins couple more strongly.", "The crystal's relaxation began in space group P312 with 9 atoms in the primitive cell, and didn't keep that symmetry.", "The magnetic order is undecided, since the lowest states are too close to rank with confidence. One of them has a net moment of 1.0 μB per formula unit, and the values are for another. Spins are opposed in all of the Co–Co pairs at 5.02 Å and in none at 5.06 Å.", "This is the lowest state found from 12 collinear starts. The list's distances and energies, per Co, are from rougher runs with fewer k-points, on the structure relaxed from parallel spins. With the full k-points, and relaxed only where that promised a gain, this state lies 0.4 meV per Co below parallel spins. Relaxing this order promised next to no gain, so its structure is the one to which the parallel start relaxed. The gap depends on the order: in r²SCAN+U and on the same k-points, another state, with a net moment of 1.0 μB per formula unit, has a gap that is 0.08 eV narrower. The list leaves out further states, from +0.4 up.", "The electrons with a U may settle in several states, and this is the lowest that a search found in this cell. The orbitals with a U have less symmetry than the starting structure, and the atoms were free to follow. A run that starts from free atoms' orbitals, with high parallel spins, ends instead in another insulating state with moments of 3.2 μB. Before DFT's relaxation, which may have begun from a structure that a learned potential had relaxed, that lies 150 meV per atom above the lowest state that a search of the orbitals finds."]}}